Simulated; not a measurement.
{"reaction": "[Ga(H₂O)₆]³⁺ + C₂H₇NO ⇌ [Ga(C₂H₇NO)(H₂O)₄]³⁺ + 2 H₂O", "what": "Binding of C₂H₇NO, to give Ga(III) with 1 × ethanolamine, at a net charge of +3", "ligand": {"name": "ethanolamine", "as_a_neutral_molecule": "C₂H₇NO", "SMILES_without_its_movable_protons,_and_with_its_donors_numbered": "[NH2:1]CC[O-:2]"}, "about": "An equilibrium in water at 25 °C and infinite dilution, of the sort that decides what wet etches, cleans and polishes dissolve and keep in solution. A complex here has one central atom, and is given in its lowest form found, with whatever number of bound waters that has. Ions and ligands are crossed to fill series, so many of these species would really precipitate, polymerise or react further, or form too slowly to be seen, and none of that is considered.", "series": ["Binding of C₂H₇NO, to give M(III) with 1 × ethanolamine, at a net charge of +3", "Binding of L, with a charge of 0, to give Ga(III) with 1 × L, at a net charge of +3", "Binding of C₂H₇NO, to give Ga(III) with n × ethanolamine, at a net charge of +3"], "method": {"solvent": "There are two models of the water, both inside a continuum. The fuller one gives each solute 12 explicit outer waters, beyond any that are bound to its centre. The other has no outer waters. The continuum has no hydrogen bonds, and hydrates small or highly charged ions too weakly, so without outer waters a reaction that neutralises charge is often too favourable by many powers of ten.", "structures": "The learned potential OrbMol-v2, with a cheap continuum and corrections from DFT, searched the number of bound waters, the donors, the protons' places, the shape and the conformation. The lowest forms were then relaxed in B3LYP-D4 by PySCF, in C-PCM water with SMD's radii, with def2-SVP on H to F, def2-TZVP on heavier atoms (less the main groups' f functions), and diffuse functions on N, chalcogens and halogens. They were ranked by their free energy in ωB97M-V, the main method, less 8 kJ/mol for each bound water, which is our estimate of its gain from outer waters. The lowest was given outer waters, as were any close second and any likely form with one or two more bound waters, which may last only among outer ones. The lowest of those was then taken, by that method and the potential's vibrations, or by DFT's own where those were in doubt. It's used in every method. The model with no outer waters uses the form from which that cluster was begun, which needn't be its own lowest. Except under its clusters, a species is described below as it is with no outer waters.", "outer_waters": "The learned potential searched about 250 arrangements of the outer waters on that form, and B3LYP-D4 relaxed the whole of the likeliest cluster in which the solute keeps its protons and ligands. Its vibrations are from one-sided differences of DFT's forces, less the potential's estimate of their anharmonic error. A solute X has the chemical potential of X(H₂O)₁₂, less that of (H₂O)₁₂ at a twelfth of the liquid's concentration. One minimum so stands for the liquid's many arrangements. Bound waters may come off as it relaxes, which leaves more than 12 outer ones, and those further ones are subtracted at water's own chemical potential. The solute's conformation isn't searched again among the waters, so it may keep an inner hydrogen bond that they would really open. A free ligand, or an ion with only water's ligands, usually has the mean of two or three independent searches. Any CCSD(T) value with outer waters is ωB97M-V's, plus what CCSD(T) changes in the reaction without them, in which each proton is for this counted as H₃O⁺ less H₂O. There is none if a species has another form among the waters.", "free_energies": "All methods share the terms for nuclear motion: a rigid rotor with B3LYP-D4's unscaled harmonic vibrations, from differences of its forces, with Grimme's free-rotor entropy for modes under about 100 cm⁻¹. Small imaginary wavenumbers, which waters' nearly free turns often give, count as real. The terms include the spin's multiplicity and the symmetry number, which for a complex and its clusters is that of its donors on the nearest ideal polyhedron, halved if it's chiral and its ligand isn't. A linear complex has the whole molecule's, if that is larger. Other forms, conformers and orbital degeneracy aren't counted. Solutes are at 1 mol/L, and water is the pure liquid.", "energies": "Final energies are single points by PySCF, in the def2-TZVPD basis with density fitting, in SMD's continuum of water at 25 °C, with SMD18's radii for Br and I and at least 2 Å for each metal. Elements past Kr have def2's scalar-relativistic core potentials, and there is no other relativity, no spin–orbit coupling and no counterpoise correction. The second continuum is C-PCM, with 1.2 times the van der Waals radii (1.32 Å for H, and at least 2.4 Å for metals) and no surface tensions. The values in a vacuum are on the same structures. There most ions with two or more negative charges don't bind their last electrons, which only the basis holds in. CCSD(T) is a composite estimate of its basis limit in a vacuum, with ωB97M-V's solvation energy added: Hartree–Fock in quadruple zeta, MP2's correlation extrapolated from triple and quadruple zeta (both by PySCF), and Psi4's DLPNO-CCSD(T) less its local MP2 in triple zeta, with its normal cut-offs, but for a tight one on pairs and looser ones on triples. The bases are jun-cc-pV(n+d)Z for H, B to F and Al to Cl, cc-pwCVnZ for the d block, and aug-cc-pwCVnZ less its highest diffuse shell for the heavier p block, with core potentials from Cu on. The d block's outer cores and the heavier p block's d shells are correlated, and other cores are frozen. On 14 small reactions of ours, the local approximation was 0.014 eV (0.6% of their mean size) from canonical CCSD(T) on average, and at most 0.04 eV (3%), and bound every complex a little too weakly.", "water": "With outer waters, a water molecule's chemical potential is the step from (H₂O)₁₂ to (H₂O)₁₃, by the means of about 16 searches of each. Without them, it's that of one molecule in the continuum, at 55.34 mol/L.", "properties": "Charges, spins and Wiberg's bond orders are of ωB97M-V's orbitals in SMD, in intrinsic atomic orbitals that are built on the free atoms' Hartree–Fock orbitals. The frontier levels are that calculation's too, where the lowest empty one is often a diffuse state, and the dipole is about the centre of mass.", "tests": "Of 464 species that were searched again with twice the starts, 13 came out over 14 kJ/mol lower with outer waters, which is 2.5 powers of ten in a constant, and 13 as much higher. The largest fall was 25 kJ/mol. Of 925 searches of outer waters on ions that had several, 1 ended over 25 kJ/mol above their middle one, or the lower of two. Such a stray is left out, but wouldn't be noticed in a complex with a ligand, which nearly always has only one. In 189 reactions with no outer waters, ωB97M-V/def2-QZVPPD was 2.9 kJ/mol from the main method on average (4.2% of their free energies' mean size). In 189 reactions with no outer waters, ωB97M-V by Psi4 was 0.9 kJ/mol from the main method on average (1.3% of their free energies' mean size).", "runs": "The runs below include those on rival forms, whose warnings needn't apply to the forms that are used."}, "results": [{"model": "with 12 outer waters", "equation": "[Ga(H₂O)₆]³⁺ + C₂H₇NO ⇌ [Ga(C₂H₇NO)(H₂O)₄]³⁺ + 2 H₂O", "known_error": "Against 553 binding constants that were measured, or follow from measured constants, ωB97M-V's values with 12 outer waters were 2.5 powers of ten off on average (50% of their mean size), with a mean error of +1.8. The other methods' average misses were: PBE0-D3(BJ) 3.3, r²SCAN-D4 2.9, CCSD(T) 2.5 (on 131). Between like-charged cases that differ only in the ion or the ligand, the 2741 changes were off by 67% of their measured mean size, and 92% of the 1754 of a power of ten or more had the right sign. Within one oxidation state, the 2708 changes were off by 67% of their measured mean size, and 92% of the 1736 of a power of ten or more had the right sign. The check of ωB97M-V, whose marks were 2 powers of ten, 50% and 85%, was missed. For the 172 with a ligand that we class, like this one, as binding by two donors, the mean error was +2.3, with a standard deviation of 1.8. For the 7 with this ion, the mean error was +3.3, with a standard deviation of 3.2. Too few have this case's charges or this ligand to give an error for those.", "scatter": "Independent searches of one solute's outer waters scatter by about 6 kJ/mol, which here is a standard deviation of about 1.3 in the value.", "log₁₀ K of binding": {"ωB97M-V": 7.5, "PBE0-D3(BJ)": 7.9, "r²SCAN-D4": 7.4, "CCSD(T)": 8.8}, "agreement": "The 4 methods agree in sign, and span 1.4, or 19% of ωB97M-V's value. They share the structures and the model of the water, whose errors aren't in that spread."}, {"model": "with no outer waters", "equation": "[Ga(H₂O)₆]³⁺ + C₂H₇NO ⇌ [Ga(C₂H₇NO)(H₂O)₄]³⁺ + 2 H₂O", "known_error": "Against 553 binding constants that were measured, or follow from measured constants, ωB97M-V's values with no outer waters were 9.3 powers of ten off on average (185% of their mean size), with a mean error of +9.3. The other methods' average misses were: PBE0-D3(BJ) 10.0, r²SCAN-D4 10.1, LC-ωPBE-D3(BJ) 10.4, CCSD(T) 9.1 (on 188). Between like-charged cases that differ only in the ion or the ligand, the 2741 changes were off by 121% of their measured mean size, and 93% of the 1754 of a power of ten or more had the right sign. Within one oxidation state, the 2708 changes were off by 120% of their measured mean size, and 93% of the 1736 of a power of ten or more had the right sign. The check of ωB97M-V, whose marks were 2 powers of ten, 50% and 85%, was missed. For the 172 with a ligand that we class, like this one, as binding by two donors, the mean error was +9.8, with a standard deviation of 4.6. For the 7 with this ion, the mean error was +16.2, with a standard deviation of 8.6. Too few have this case's charges or this ligand to give an error for those.", "log₁₀ K of binding": {"ωB97M-V": 9.8, "PBE0-D3(BJ)": 10.4, "r²SCAN-D4": 9.4, "LC-ωPBE-D3(BJ)": 11.4, "CCSD(T)": 11.1}, "agreement": "The 5 methods agree in sign, and span 2.0, or 20% of ωB97M-V's value. They share the structures and the model of the water, whose errors aren't in that spread.", "in_another_continuum": {"ωB97M-V in C-PCM": 12.7}}], "free_energy's_parts_kJ_per_mol": {"ωB97M-V energy in a vacuum": -132.1, "ωB97M-V SMD solvation": 86.2, "B3LYP-D4 nuclear motion, with spin and symmetry": -10.3, "total with no outer waters": -56.2, "ωB97M-V change to the model with outer waters": 13.1, "total with 12 outer waters": -43.1}, "species": [{"species": "[Ga(H₂O)₆]³⁺", "spin": "singlet", "coordination_number": 6, "shape": "octahedral", "bonds_to_the_centre": [{"donor": "H₂O", "B3LYP-D4_lengths_Å": [1.991, 1.992, 1.993, 1.997, 1.997, 1.997], "ωB97M-V_bond_orders": [0.4, 0.4, 0.4, 0.41, 0.41, 0.41]}], "ωB97M-V_charges_e": {"Ga": 1.45, "H₂O, on average": 0.26}, "most_positive_proton": {"on": "O", "ωB97M-V_charge_e": 0.459, "B3LYP-D4_bond_length_Å": 0.974}, "ωB97M-V_levels_eV": {"highest filled": -13.334, "lowest empty": 0.024}, "ωB97M-V_dipole_D": 5.44, "ωB97M-V_SMD_solvation_energy_kJ_per_mol": -2002.0, "CCSD_T1_diagnostic": 0.0099, "B3LYP-D4_zero_point_energy_kJ_per_mol": 399.4, "symmetry_number": 24, "searched": {"relaxations by the learned potential": 264, "constitutions ranked by DFT": 7, "forms that DFT began to relax": 4}, "its_clusters_with_outer_waters": [{"hydrogen_bonds_given_to_the_outer_waters": 12, "hydrogen_bonds_taken_from_them": 1, "ωB97M-V_charge_on_them_e": 1.03, "B3LYP-D4_bonds_to_the_centre_Å": {"H₂O": [1.981, 1.985, 1.989, 1.994, 2.031, 2.034]}, "ωB97M-V_chemical_potential_less_that_with_no_outer_waters_kJ_per_mol": -91.6}, {"hydrogen_bonds_given_to_the_outer_waters": 12, "hydrogen_bonds_taken_from_them": 2, "ωB97M-V_charge_on_them_e": 1.04, "B3LYP-D4_bonds_to_the_centre_Å": {"H₂O": [1.981, 1.982, 1.991, 1.997, 2.013, 2.026]}, "ωB97M-V_chemical_potential_less_that_with_no_outer_waters_kJ_per_mol": -92.7}, {"hydrogen_bonds_given_to_the_outer_waters": 12, "hydrogen_bonds_taken_from_them": 1, "ωB97M-V_charge_on_them_e": 1.04, "B3LYP-D4_bonds_to_the_centre_Å": {"H₂O": [1.988, 1.988, 1.991, 1.993, 2.008, 2.031]}, "ωB97M-V_chemical_potential_less_that_with_no_outer_waters_kJ_per_mol": -103.5}]}, {"species": "C₂H₇NO", "spin": "singlet", "the_ligands'_movable_protons_are_on": {"alcohol O": 1}, "most_positive_proton": {"on": "O", "ωB97M-V_charge_e": 0.397, "B3LYP-D4_bond_length_Å": 0.97}, "ωB97M-V_most_negative_donor's_charge_e": -0.72, "ωB97M-V_levels_eV": {"highest filled": -9.259, "lowest empty": 1.244}, "ωB97M-V_dipole_D": 1.69, "ωB97M-V_SMD_solvation_energy_kJ_per_mol": -39.8, "CCSD_T1_diagnostic": 0.0097, "B3LYP-D4_zero_point_energy_kJ_per_mol": 255.5, "symmetry_number": 1, "searched": {"relaxations by the learned potential": 132, "constitutions ranked by DFT": 2, "forms that DFT began to relax": 4}, "its_clusters_with_outer_waters": [{"hydrogen_bonds_given_to_the_outer_waters": 1, "hydrogen_bonds_taken_from_them": 3, "ωB97M-V_charge_on_them_e": -0.17, "ωB97M-V_chemical_potential_less_that_with_no_outer_waters_kJ_per_mol": 5.1}, {"hydrogen_bonds_given_to_the_outer_waters": 2, "hydrogen_bonds_taken_from_them": 3, "ωB97M-V_charge_on_them_e": -0.16, "ωB97M-V_chemical_potential_less_that_with_no_outer_waters_kJ_per_mol": 7.3}, {"hydrogen_bonds_given_to_the_outer_waters": 1, "hydrogen_bonds_taken_from_them": 2, "ωB97M-V_charge_on_them_e": -0.12, "ωB97M-V_chemical_potential_less_that_with_no_outer_waters_kJ_per_mol": 11.8}]}, {"species": "[Ga(C₂H₇NO)(H₂O)₄]³⁺", "spin": "singlet", "coordination_number": 6, "shape": "octahedral", "opposite_each_other": ["H₂O and H₂O", "H₂O and alcohol OH of C₂H₇NO", "H₂O and amine N of C₂H₇NO"], "bonds_to_the_centre": [{"donor": "amine N of C₂H₇NO", "B3LYP-D4_lengths_Å": [2.022], "ωB97M-V_bond_orders": [0.47]}, {"donor": "alcohol OH of C₂H₇NO", "B3LYP-D4_lengths_Å": [2.026], "ωB97M-V_bond_orders": [0.38]}, {"donor": "H₂O", "B3LYP-D4_lengths_Å": [2.001, 2.003, 2.022, 2.025], "ωB97M-V_bond_orders": [0.41, 0.41, 0.39, 0.39]}], "ωB97M-V_charges_e": {"Ga": 1.38, "C₂H₇NO": 0.6, "H₂O, on average": 0.25}, "the_ligands'_movable_protons_are_on": {"alcohol O, bound to the centre": 1}, "most_positive_proton": {"on": "O", "ωB97M-V_charge_e": 0.459, "B3LYP-D4_bond_length_Å": 0.975}, "ωB97M-V_levels_eV": {"highest filled": -11.982, "lowest empty": 0.14}, "ωB97M-V_dipole_D": 7.62, "ωB97M-V_SMD_solvation_energy_kJ_per_mol": -1894.0, "CCSD_T1_diagnostic": 0.0101, "B3LYP-D4_zero_point_energy_kJ_per_mol": 536.1, "symmetry_number": 1, "searched": {"relaxations by the learned potential": 528, "constitutions ranked by DFT": 37, "forms that DFT began to relax": 9}, "other_forms": [{"form": "[Ga(C₂H₈NO)(OH)(H₂O)₄]³⁺", "spin": "singlet", "shape": "octahedral", "donors": {"alcohol OH of C₂H₈NO": 1, "OH": 1, "H₂O": 4}, "the_ligands'_movable_protons_are_on": {"amine N": 1, "alcohol O, bound to the centre": 1}, "free_energy_above_it_with_no_outer_waters_kJ_per_mol": {"ωB97M-V": 6.2, "PBE0-D3(BJ)": 4.0, "r²SCAN-D4": -1.0, "LC-ωPBE-D3(BJ)": 9.8}}, {"form": "[Ga(C₂H₇NO)(H₂O)₅]³⁺", "spin": "singlet", "shape": "octahedral", "donors": {"amine N of C₂H₇NO": 1, "H₂O": 5}, "the_ligands'_movable_protons_are_on": {"alcohol O": 1}, "free_energy_above_it_with_no_outer_waters_kJ_per_mol": {"ωB97M-V": 14.7, "PBE0-D3(BJ)": 12.3, "r²SCAN-D4": 10.1, "LC-ωPBE-D3(BJ)": 19.4}}], "B3LYP-D4_harmonic_wavenumbers_cm⁻¹": "70 78 83 112 118 138 161 165 176 195 204 209 232 270 292 330 343 397 404 428 435 485 491 496 512 531 592 718 726 744 768 774 873 893 1004 1028 1067 1137 1192 1231 1285 1328 1388 1438 1453 1469 1564 1586 1594 1605 1609 3085 3098 3159 3167 3459 3524 3707 3709 3712 3715 3743 3780 3782 3784 3784", "B3LYP-D4_atoms_Å": "Ga 0.000 0.000 0.000; N 1.591 -0.292 -1.213; C 2.086 -1.687 -1.052; C 2.035 -2.055 0.418; O 0.701 -1.691 0.869; H 1.346 -0.114 -2.192; H 2.328 0.380 -0.973; H 1.427 -2.344 -1.635; H 3.112 -1.782 -1.432; H 2.772 -1.492 1.008; H 2.177 -3.134 0.562; O -0.615 1.683 -0.890; O 1.087 1.126 1.286; O -1.486 0.046 1.343; O -1.182 -1.123 -1.196; H 0.860 2.070 1.349; H -2.006 -0.713 -1.512; H -1.536 0.824 1.927; H -1.466 2.049 -0.586; H -0.636 1.697 -1.864; H 0.601 -1.783 1.832; H -1.417 -2.007 -0.861; H -2.388 -0.126 1.016; H 1.173 0.796 2.198", "forms_compared_with_outer_waters": {"about": "Each is from its own search, and as DFT left it. Their free energies are by ωB97M-V and the learned potential's vibrations, and are unsure by about 10 kJ/mol. ", "forms": [{"form": "[Ga(C₂H₇NO)(H₂O)₄]³⁺", "spin": "singlet", "shape": "octahedral", "donors": {"amine N of C₂H₇NO": 1, "alcohol OH of C₂H₇NO": 1, "H₂O": 4}, "the_ligands'_movable_protons_are_on": {"alcohol O, bound to the centre": 1}, "free_energy_kJ_per_mol": 0}, {"form": "[Ga(C₂H₈NO)(OH)(H₂O)₄]³⁺", "spin": "singlet", "shape": "octahedral", "donors": {"alcohol OH of C₂H₈NO": 1, "OH": 1, "H₂O": 4}, "the_ligands'_movable_protons_are_on": {"amine N": 1, "alcohol O, bound to the centre": 1}, "free_energy_kJ_per_mol": 24}]}, "its_clusters_with_outer_waters": [{"hydrogen_bonds_given_to_the_outer_waters": 9, "hydrogen_bonds_taken_from_them": 0, "ωB97M-V_charge_on_them_e": 0.88, "B3LYP-D4_bonds_to_the_centre_Å": {"alcohol OH of C₂H₇NO": [2.02], "amine N of C₂H₇NO": [2.059], "H₂O": [1.966, 1.997, 1.998, 2.031]}, "ωB97M-V_chemical_potential_less_that_with_no_outer_waters_kJ_per_mol": -92.8}], "the_first_cluster's_B3LYP-D4_atoms_Å": "Ga 0.000 0.000 0.000; N 1.478 -0.463 -1.357; C 1.941 -1.854 -1.121; C 1.965 -2.110 0.377; O 0.691 -1.681 0.881; H 1.141 -0.357 -2.317; H 2.253 0.197 -1.246; H 1.224 -2.530 -1.606; H 2.936 -2.020 -1.557; H 2.768 -1.539 0.868; H 2.102 -3.181 0.585; O -0.565 1.623 -1.018; O 1.334 1.108 1.057; O -1.275 0.313 1.463; O -1.321 -1.130 -0.981; H 1.177 2.085 0.964; H -2.127 -0.626 -1.298; H -1.195 1.168 1.981; H -1.409 2.019 -0.660; H -0.774 1.430 -1.980; H 0.593 -1.772 1.897; H -1.662 -1.925 -0.483; H -2.235 0.050 1.444; H 1.297 0.939 2.036; O -2.985 2.539 -0.328; H -3.232 3.318 -0.850; H -3.261 2.743 0.596; O -3.695 3.168 2.278; H -4.346 2.583 2.698; H -4.047 4.065 2.398; O -4.731 -1.831 -0.354; H -4.019 -2.497 -0.213; H -5.567 -2.320 -0.377; O 0.290 -1.860 3.397; H 0.425 -0.925 3.668; H -0.684 -2.010 3.380; O -3.805 -0.412 1.779; H -4.291 -0.845 1.036; H -4.390 0.274 2.134; O -2.385 -2.459 2.970; H -2.869 -3.003 3.610; H -2.981 -1.706 2.749; O -1.350 0.972 -3.467; H -1.525 1.699 -4.085; H -2.230 0.662 -3.174; O -3.486 0.195 -1.771; H -3.476 0.990 -1.192; H -4.119 -0.439 -1.369; O -2.416 -3.188 0.314; H -2.117 -4.089 0.118; H -2.352 -3.077 1.294; O 0.688 3.731 0.993; H 0.322 4.020 0.141; H 1.334 4.410 1.243; O 0.926 0.818 3.725; H 1.572 1.129 4.378; H 0.198 1.474 3.726; O -1.058 2.561 2.831; H -1.985 2.883 2.764; H -0.528 3.124 2.224"}], "run_times": ["a search by a learned potential (OrbMol-v2, with a cheap continuum), with single points by B3LYP-D4 in C-PCM water in PySCF, 4 runs (3 to 27 atoms): 18 to 592 s each on 8 vCPUs (AMD EPYC).", "relaxation of the likeliest forms by B3LYP-D4 in C-PCM water, in PySCF, 2 runs (19 to 27 atoms): 287 to 948 s each on 8 vCPUs (AMD EPYC).", "a search by a learned potential (OrbMol-v2, with a cheap continuum), with single points and forces by B3LYP-D4 in C-PCM water in PySCF, 3 runs (22 to 30 atoms): 124 to 637 s each on 8 vCPUs (AMD EPYC, Intel Xeon).", "relaxation of the likeliest forms by B3LYP-D4 in C-PCM water, in PySCF, 2 runs (3 to 11 atoms): 17 to 141 s each on 4 vCPUs (AMD EPYC, Intel Xeon).", "vibrations by B3LYP-D4 in C-PCM water, in PySCF, 2 runs (3 to 11 atoms): 5 to 93 s each on 4 vCPUs (AMD EPYC).", "def2-TZVPD single points in PySCF, in four functionals in SMD water, and in ωB97M-V also in C-PCM and a vacuum, 11 runs (3 to 27 atoms): 11 to 972 s each on 4 vCPUs (AMD EPYC, Intel Xeon).", "vibrations by B3LYP-D4 in C-PCM water, in PySCF, 4 runs (19 to 27 atoms): 291 to 826 s each on 16 vCPUs (AMD EPYC, Intel Xeon).", "a search of outer waters by a learned potential (OrbMol-v2, with a cheap continuum), 8 runs (47 to 63 atoms): 714 to 1,382 s each on 32 vCPUs (AMD EPYC, Intel Xeon).", "relaxation with outer waters by B3LYP-D4 in C-PCM water, in PySCF, 8 runs (47 to 63 atoms): 538 to 1,657 s each on 16 vCPUs (AMD EPYC, Intel Xeon).", "vibrations with outer waters by B3LYP-D4 in C-PCM water, in PySCF, 12 runs (47 to 60 atoms): 1,372 to 2,632 s each on 32 vCPUs (AMD EPYC, Intel Xeon).", "def2-TZVPD single points in PySCF, in three functionals in SMD water, 6 runs (47 to 55 atoms): 525 to 1,044 s each on 16 vCPUs (AMD EPYC, Intel Xeon).", "def2-TZVPD single points in PySCF, in three functionals in SMD water, 2 runs (60 to 63 atoms): 762 to 1,298 s each on 32 vCPUs (AMD EPYC)."]}